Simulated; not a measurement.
{"conductor": "Nb (bcc)", "space_group": "Im-3m (229)", "shape": "a free-standing (110) film", "atoms_in_the_bare_cut's_repeat": "Nb5", "cover_on_the_upper_face": "F", "nominal_thickness_nm_at_r²SCAN's_lattice": 1.17, "series": ["The (110) films of Nb (bcc), with F on the upper face", "Covers on the 1.17 nm (110) film of Nb (bcc)"], "about": "The ballistic conductance counts the channels that are open along the current, with the atoms at rest. It's the most that this perfect periodic structure could pass, with ideal contacts, and isn't a resistivity: a real line conducts far less once it's longer than a mean free path, and roughness can scatter its surface's states most.", "method": "Plane-wave PAW DFT in VASP, in r²SCAN, PBEsol and RPBE, at 450 eV, with the datasets F and Nb_pv, about 13 Å of vacuum and no dipole correction. The structure is r²SCAN's, and in PBEsol and RPBE it's scaled evenly to that method's own bulk volume, without being relaxed again. The self-consistent run, which gives the work function, has a Gaussian smearing of 0.06 eV, and k-points that span 60 Å or more. In its fixed potential we took the bands and their slopes at 1260 k-points in r²SCAN, on a mesh that is 3 times as fine near the Fermi level. Our own script then continued each level linearly across its cell of that mesh, found the chemical potential at 300 K, and averaged the number of open channels over the electrons' energies. The bulk's values are calculated likewise, along the same direction. The nominal thickness is that of a layer that holds the conductor's atoms at the bulk's mean volume for an atom. The adsorption energy is over the bare film and half of a molecule of F2, at 0 K and with no zero-point energy, so a negative one binds. 1 fΩ m² is 10⁻¹⁵ Ω m², and one quantum is 77.5 µS.", "structure_found_by": "It's a flat cut through the crystal. It keeps r²SCAN's bulk lattice along its plane, in the shortest repeat. PBEsol relaxed all its atoms, both as cut and from a shaken start with no symmetry. The shaken one ended no lower, to within 4 meV, so r²SCAN then relaxed the other. Longer repeats and other packings weren't searched, so it needn't be the lowest form, and a real film might reconstruct or break up. One F atom in each 2 of those repeats was then set on the upper face at 6 places in turn, and the whole film was shaken and relaxed in PBEsol. Those ended up to 0.71 eV apart, and r²SCAN relaxed the lowest, in any symmetry that it nearly had and that cost it no energy. Other coverages, other orders and starts beneath the face weren't tried. The cover has one atom in every 2 repeats of the bare film, or 6.4 per nm². It's perfectly ordered, so it changes the bands but scatters nothing. Its atoms lie 3.3 Å apart, in rows that are 4.7 Å apart and run at 55° to [1-1-1] and 0° to [001]. r²SCAN's relaxation has 0.1 eV of smearing, and k-points that span 40 Å or more. With those it also tried a start with parallel moments and one with mixed signs. No moment of 0.1 μB stayed that lowers the cell by 3 meV, so the final runs start with no spin.", "tests": "Our sums gave free electrons' exact conductance within 1% in one, two and three dimensions, but they can miscount at a node or a small gap, usually upwards, unless the mesh there is very fine. Several metals' bulk conductances are within about 1% of those that a second code, our DFT code, gave by another method, and CoSi's and CuAl2's within 3%. A finer mesh moved most tested bulks' by at most about 1%. In seven films, of Cu, Ru, Mo, NiAl, MoP, CoSi and NbAs, a cutoff of 600 eV, 5 Å more vacuum, denser k-points or a finer mesh for the bands moved r²SCAN's conductance by at most 1.1%, its excess energy by 0.4% and its work function by 0.03 eV (0.7%). ", "lab_check": "The conductance hasn't been checked against measurements. The work functions missed our check, on 24 clean faces of ten elements, in films of 1.5 nm or more, against Derry, Kern and Worth's recommended values (as arXiv:1902.07811 quotes them). On average r²SCAN's were 0.28 eV (5.9%) off, PBEsol's 0.20 eV (4.2%) and RPBE's 0.41 eV (8.7%), mostly too low, where our mark was 5%. Their changes between faces were 38 to 43% off, against a mark of 35%, though about 89% had the right sign.", "results": {"r²SCAN": {"ballistic_conductance_along": {"[1-1-1]": {"in_quanta_of_2e2_over_h_per_nm_of_width": 16.9, "per_area_of_the_cross_section_per_fOhm_m2": 1.11, "the_bulk's_per_fOhm_m2": 1.85, "over_the_bulk's": 0.602, "over_the_bare_film's": 0.816, "quanta_with_the_chemical_potential_shifted_by_eV": {"-0.2": 18.2, "-0.1": 17.4, "+0.1": 15.8, "+0.2": 14.9}, "conductivity_over_the_bulk's_if_all_states_had_one_lifetime": 0.396}, "[001]": {"in_quanta_of_2e2_over_h_per_nm_of_width": 21.4, "per_area_of_the_cross_section_per_fOhm_m2": 1.41, "the_bulk's_per_fOhm_m2": 1.91, "over_the_bulk's": 0.74, "over_the_bare_film's": 0.857, "quanta_with_the_chemical_potential_shifted_by_eV": {"-0.2": 22.8, "-0.1": 21.4, "+0.1": 20.5, "+0.2": 19.3}, "conductivity_over_the_bulk's_if_all_states_had_one_lifetime": 0.612}}, "density_of_states_at_the_chemical_potential_per_eV_and_atom_of_the_conductor": 1.3, "the_bulk's_density_of_states": 1.43, "mean_of_the_two_faces'_work_functions_eV": 4.53, "adsorption_energy_eV_per_atom": -4.93}, "PBEsol": {"lengths_scaled_by": 0.9894, "ballistic_conductance_along": {"[1-1-1]": {"in_quanta_of_2e2_over_h_per_nm_of_width": 17.1, "per_area_of_the_cross_section_per_fOhm_m2": 1.14, "the_bulk's_per_fOhm_m2": 1.92, "over_the_bulk's": 0.595, "over_the_bare_film's": 0.823, "quanta_with_the_chemical_potential_shifted_by_eV": {"-0.2": 18.6, "-0.1": 18.0, "+0.1": 15.8, "+0.2": 15.2}, "conductivity_over_the_bulk's_if_all_states_had_one_lifetime": 0.387}, "[001]": {"in_quanta_of_2e2_over_h_per_nm_of_width": 21.3, "per_area_of_the_cross_section_per_fOhm_m2": 1.42, "the_bulk's_per_fOhm_m2": 1.98, "over_the_bulk's": 0.72, "over_the_bare_film's": 0.85, "quanta_with_the_chemical_potential_shifted_by_eV": {"-0.2": 23.2, "-0.1": 21.9, "+0.1": 20.4, "+0.2": 19.1}, "conductivity_over_the_bulk's_if_all_states_had_one_lifetime": 0.594}}, "density_of_states_at_the_chemical_potential_per_eV_and_atom_of_the_conductor": 1.3, "the_bulk's_density_of_states": 1.44, "mean_of_the_two_faces'_work_functions_eV": 4.56, "adsorption_energy_eV_per_atom": -4.61}, "RPBE": {"lengths_scaled_by": 1.0061, "ballistic_conductance_along": {"[1-1-1]": {"in_quanta_of_2e2_over_h_per_nm_of_width": 16.8, "per_area_of_the_cross_section_per_fOhm_m2": 1.1, "the_bulk's_per_fOhm_m2": 1.84, "over_the_bulk's": 0.6, "over_the_bare_film's": 0.816, "quanta_with_the_chemical_potential_shifted_by_eV": {"-0.2": 18.2, "-0.1": 17.3, "+0.1": 15.5, "+0.2": 14.8}, "conductivity_over_the_bulk's_if_all_states_had_one_lifetime": 0.391}, "[001]": {"in_quanta_of_2e2_over_h_per_nm_of_width": 21.2, "per_area_of_the_cross_section_per_fOhm_m2": 1.39, "the_bulk's_per_fOhm_m2": 1.89, "over_the_bulk's": 0.733, "over_the_bare_film's": 0.854, "quanta_with_the_chemical_potential_shifted_by_eV": {"-0.2": 22.8, "-0.1": 21.3, "+0.1": 20.2, "+0.2": 18.8}, "conductivity_over_the_bulk's_if_all_states_had_one_lifetime": 0.603}}, "density_of_states_at_the_chemical_potential_per_eV_and_atom_of_the_conductor": 1.41, "the_bulk's_density_of_states": 1.55, "mean_of_the_two_faces'_work_functions_eV": 4.36, "adsorption_energy_eV_per_atom": -4.32}}, "agreement_on_the_conductance_per_area": {"[1-1-1]": {"range_across_methods_as_percent_of_their_mean": 3, "it_is": "below the bulk's in every method"}, "[001]": {"range_across_methods_as_percent_of_their_mean": 2, "it_is": "below the bulk's in every method"}}, "inside_the_film": {"about": "In r²SCAN. The shares of the conductance along [1-1-1] weigh each state by its projections on the atoms' spheres, which favour d orbitals.", "layers": 5, "spacings_of_the_top_layers_in_the_bulk_and_here_A": [[2.347, 2.277], [2.348, 2.342], [2.348, 2.354]], "the_cover": {"atoms_per_nm2": 6.4, "height_over_the_conductor's_highest_atom_A": 1.38, "bonds_within_1.25_times_its_shortest_A": {"Nb": [2.21, 2.31, 2.31]}, "percent_of_the_conductance": 0.5}, "percent_of_the_conductance_by_layer_from_the_top": [["Nb2", 18.3], ["Nb2", 16.9], ["Nb2", 22.1], ["Nb2", 18.8], ["Nb2", 23.4]]}, "structure_in_r²SCAN": {"repeat_A": [[1.9167, 2.7107, 0.0], [-3.8334, 2.7106, 0.0]], "currents'_directions": {"[1-1-1]": [1.0, 0.0, 0.0], "[001]": [0.577, 0.816, 0.0]}, "atoms_A": [["Nb", 0.051, -0.032, 7.562], ["Nb", 1.007, 1.325, 9.804], ["Nb", 0.052, -0.033, 12.145], ["Nb", 1.006, 1.326, 14.49], ["Nb", 0.085, -0.056, 16.822], ["Nb", -0.914, 2.683, 7.556], ["Nb", 0.048, 4.036, 9.793], ["Nb", -0.921, 2.688, 12.159], ["Nb", 0.029, 4.049, 14.499], ["Nb", -0.948, 2.707, 16.72], ["F", 0.389, 1.762, 18.207]]}, "run_times": ["r²SCAN relaxation of a bulk crystal, in VASP, 2 runs (1 atoms): 17 to 34 s each on 16 vCPUs (AMD EPYC).", "r²SCAN bands of a bulk crystal, in VASP (1 atoms): 292 s on 16 vCPUs (Intel Xeon).", "PBEsol relaxation of a bulk crystal, in VASP, 2 runs (1 atoms): 4 to 11 s each on 16 vCPUs (AMD EPYC).", "PBEsol bands of a bulk crystal, in VASP (1 atoms): 96 s on 16 vCPUs (AMD EPYC).", "RPBE relaxation of a bulk crystal, in VASP, 2 runs (1 atoms): 6 to 15 s each on 16 vCPUs (AMD EPYC, Intel Xeon).", "RPBE bands of a bulk crystal, in VASP (1 atoms): 129 s on 16 vCPUs (AMD EPYC).", "PBEsol relaxation of a film, in VASP, 9 runs (5 to 11 atoms): 100 to 1,813 s each on 16 vCPUs (AMD EPYC, Intel Xeon).", "r²SCAN relaxation of a film, in VASP, 2 runs (5 to 11 atoms): 284 to 2,249 s each on 16 vCPUs (AMD EPYC, Intel Xeon).", "r²SCAN single point of a film, in VASP, 5 runs (5 to 11 atoms): 312 to 1,595 s each on 16 vCPUs (AMD EPYC, Intel Xeon).", "r²SCAN bands of a film, in VASP, 2 runs (5 to 11 atoms): 5,090 to 12,632 s each on 16 vCPUs (AMD EPYC, Intel Xeon).", "r²SCAN single point of a bulk crystal, in VASP (1 atoms): 78 s on 16 vCPUs (AMD EPYC).", "PBEsol bands of a film, in VASP, 2 runs (5 to 11 atoms): 1,895 to 5,083 s each on 16 vCPUs (AMD EPYC, Intel Xeon).", "PBEsol single point of a bulk crystal, in VASP (1 atoms): 40 s on 16 vCPUs (Intel Xeon).", "RPBE bands of a film, in VASP, 2 runs (5 to 11 atoms): 2,547 to 4,765 s each on 16 vCPUs (Intel Xeon).", "RPBE single point of a bulk crystal, in VASP (1 atoms): 26 s on 16 vCPUs (AMD EPYC).", "r²SCAN relaxation of a molecule, in VASP, 2 runs (2 atoms): 22 to 31 s each on 16 vCPUs (AMD EPYC).", "r²SCAN single point of a molecule, in VASP (2 atoms): 42 s on 16 vCPUs (AMD EPYC).", "PBEsol single point of a film, in VASP (5 atoms): 134 s on 16 vCPUs (AMD EPYC).", "PBEsol relaxation of a molecule, in VASP, 2 runs (2 atoms): 6 to 47 s each on 16 vCPUs (AMD EPYC).", "PBEsol single point of a molecule, in VASP (2 atoms): 12 s on 16 vCPUs (AMD EPYC).", "RPBE single point of a film, in VASP (5 atoms): 106 s on 16 vCPUs (AMD EPYC).", "RPBE relaxation of a molecule, in VASP, 2 runs (2 atoms): 8 to 17 s each on 16 vCPUs (AMD EPYC).", "RPBE single point of a molecule, in VASP (2 atoms): 12 s on 16 vCPUs (AMD EPYC)."]}